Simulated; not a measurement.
{"formula": "Y2W2O7", "space_group": "C2/m", "property": "magnetic ordering temperature, exchange couplings and magnons", "method": {"name": "r²SCAN+U (U = 3 eV on W) fit to collinear orders' energies, with a classical Monte Carlo", "program": "The DFT code and UppASD 6.0.2", "known_error": "On oxides and fluorides with a U it was mostly too low, and came within a quarter of the measured ordering temperature for 7 of 9 in our first test but only 1 of 11 in a second, where it gave 0.1 to 2 times the measured one, and it was far too high for a ferromagnetic iodide."}, "notes": ["These values belong to the calculated collinear order, which may well not be the real one, and another order would have others.", "The couplings are from the energies of collinear orders, with the relaxed crystal held. 25 runs were made, in cells of up to 44 atoms. The k-meshes have 18 to 48 points. The order's distortion, which is averaged out of the structure, is left out of these runs too. It lowers the calculated order, so the model can understate that order's stability and its ordering temperature.", "The model leaves out anisotropy, which can hold a collinear order against a small gain.", "The Curie–Weiss temperature is much rougher than an ordering temperature, and can have the wrong sign where couplings compete.", "A coupling's neighbours are the number of such pairs that an atom of its first site has, on average.", "With a U the couplings and magnons may still be too strong. Classical spins order too low, which can hide that in the temperature.", "An element's sites are numbered as they come in the structure.", "The values leave out spin–orbit coupling.", "The remaining notes are on the crystal's structure and ground state.", "The gap in r²SCAN+U may be too narrow, but a U on Mo or W can also open a gap in a crystal that is really a metal.", "The magnetic orders were compared without spin–orbit coupling, which is strong on W, and can change which is lowest.", "r²SCAN+U can choose the wrong magnetic order, or give one to a crystal that really has none."], "caution": "Some of these results are doubtful; see the notes after them.", "values": {"neel_temperature_K": null, "mean_field_temperature_K": null, "curie_weiss_temperature_K": 4.5, "model_keeps_the_order": false, "magnon_bandwidth_meV": null, "mean_spins_with_what_they_induce_μB": {"W1": 1.0, "W2": 3.0, "W3": 2.0}, "chief_couplings": [{"pair": "W2–W3", "distance_Å": 3.6, "neighbours": 4, "spins": "half opposed", "J_meV": -2.67}, {"pair": "W2–W3", "distance_Å": 6.4, "neighbours": 4, "spins": "half opposed", "J_meV": -0.47}, {"pair": "W3–W3", "distance_Å": 3.64, "neighbours": 2, "spins": "parallel", "J_meV": 2.41}, {"pair": "W3–W3", "distance_Å": 6.42, "neighbours": 2, "spins": "parallel", "J_meV": -0.48}, {"pair": "W3–W3", "distance_Å": 7.19, "neighbours": 2, "spins": "opposed", "J_meV": -0.32}, {"pair": "W3–W3", "distance_Å": 7.19, "neighbours": 2, "spins": "opposed", "J_meV": 0.24}, {"pair": "W1–W2", "distance_Å": 3.65, "neighbours": 2, "spins": "half opposed", "J_meV": 3.02}, {"pair": "W1–W2", "distance_Å": 6.31, "neighbours": 4, "spins": "half opposed", "J_meV": 0.08}, {"pair": "W1–W3", "distance_Å": 3.69, "neighbours": 4, "spins": "parallel", "J_meV": 6.1}, {"pair": "W1–W3", "distance_Å": 6.24, "neighbours": 4, "spins": "opposed", "J_meV": -0.1}, {"pair": "W2–W2", "distance_Å": 7.19, "neighbours": 4, "spins": "opposed", "J_meV": 0.23}]}, "structure": {"cell": {"a": 12.416, "b": 7.274, "c": 7.307, "beta": 123.97}, "sites": [["Y", "2a", 0, 0, 0], ["Y", "2c", 0, 0, 0.5], ["Y", "4e", 0.25, 0.25, 0], ["W", "2b", 0, 0.5, 0], ["W", "2d", 0, 0.5, 0.5], ["W", "4f", 0.25, 0.25, 0.5], ["O", "4i", 0.1243, 0, 0.8749], ["O", "4i", 0.1628, 0, 0.3929], ["O", "4i", 0.4094, 0, 0.1522], ["O", "8j", 0.1199, 0.2929, 0.1621], ["O", "8j", 0.1309, 0.2753, 0.6039]], "relaxed_in": "r²SCAN+U (U = 3 eV on W)", "starting_structure": "a calculated one from the Alexandria database"}, "ground_state": {"method": "r²SCAN+U", "program": "dft", "energy_above_hull_meV_per_atom": 52, "magnetic_order": "antiferromagnetic", "kind_of_order_is_decided_in_this_method": false}, "notes_on_the_results": {"notes": ["They are fitted to E = −Σ J e·e over pairs of unit vectors, so a positive J favours parallel spins. There are 16 couplings, out to 7.3 Å, which take in those of longer bonds. Of the couplings, 5 are too small to tell from none, and taken as none. The fit misses the energies by 0.09 meV per spin, where those energies span 18 meV per spin. One of the orders lies 1.5 meV per spin below the calculated order.", "All of one atom's couplings add up to: W1 +24.8, W2 −0.92, W3 +16.4 meV. In such a sum each counts as positive where it favours this order. In the model, parallel spins lie 1.6 meV per spin above this order, with the structure held.", "Cooled in UppASD, the model ends in another collinear order, 1.5 meV per spin below this order. That gain is 17.6% of the cooled state's energy. In that state the W2–W3 pairs at 3.60 Å that are parallel in this order have a mean cosine of −1.00, and the W1–W2 pairs at 3.65 Å that are parallel in this order have a mean cosine of −1.00.", "In a classical Monte Carlo (UppASD) the cooled state orders at 35 K, against 76 K in mean field. Since that state isn't the collinear order that was calculated, neither of its temperatures is given as a value.", "With the same couplings, quantum spins that all had one S would have mean-field and Curie–Weiss temperatures (S + 1)/S times as large as these classical ones. But the model's moments differ in size, and if the real spins do too, no such factor holds.", "The remaining notes are on the crystal's structure and ground state.", "One compound that might be among its lowest competing phases, W₈O₂₁ (from the Materials Project, space group Pbam, with 116 atoms in its primitive cell), went uncalculated, so the energy above the hull may be too low.", "Another structure of this formula, one from the Materials Project in space group I4_1/a, lies 5 meV per atom below the crystal.", "The lowest calculated mixture of competing phases rests on the fitted energy of W, with which that metal's compounds are usually off by 0.1 eV for each of its atoms, and seldom by over 0.3. Alloys and other metal-rich compounds of W are left out in r²SCAN+U, and one of them might lower the mixture.", "The magnetic order is undecided, since the lowest states are too close to rank with confidence.", "In its magnetic order, a distortion shifts atoms by up to 0.05 Å, which is averaged out in the structure that is given.", "The ground state's band edges weren't searched for again with spin–orbit coupling, so its gap with that may be too wide."]}, "run_times": {"this_property": ["r²SCAN+U single point, 25 runs (spin-polarised): from 8 s (22 atoms, 48 k-points) to 46 s (44 atoms, 18 k-points) on 16 vCPUs (AMD EPYC), summing to 10 min.", "UppASD, classical Heisenberg Monte Carlo temperature scan with the model's ground state (8 spins and 64 couplings per cell, supercells of some thousands of spins): 40 s on 16 vCPUs (AMD EPYC).", "Together these used 2.9 vCPU-hours."]}}